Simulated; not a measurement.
{"formula": "RbMnH3", "space_group": "P6_3/mmc", "property": "magnetic ground state among collinear orders", "method": {"name": "r²SCAN", "program": "dft", "known_error": "On insulators without a U in our tests, it told rightly whether a magnet has a net moment or is an antiferromagnet in 124 of 135, missed measured ordered moments by 0.4 μB on average, and gave an order to 9 of 22 that really have none. Its competing phases and elements may have used any of our builds. Put on one zero, their energies agreed within 0.13 meV per atom in nine of ten, but about one magnetic run in fifty ended in another state."}, "notes": ["The moments are spins alone, and a site's is that within a sphere whose radius is about 0.4 of its atom's shortest bond."], "caution": "Some of these results are doubtful; see the notes after them.", "values": {"magnetic_order": "antiferromagnetic", "kind_of_order_is_decided_in_this_method": true, "net_moment_μB_per_formula_unit": 0.0, "site_moments_μB": {"Mn": [3.54, -3.54]}, "list_of_orders": [{"order": "parallel spins", "energy_meV_per_magnetic_atom": 0}, {"order": "spins opposed in none of the Mn–Mn pairs at 2.48 Å and 2/3 at 6.09 Å", "energy_meV_per_magnetic_atom": 9.9}, {"order": "the ground state's order (spins opposed in all of the Mn–Mn pairs at 2.48 Å and 2/3 at 6.09 Å)", "energy_meV_per_magnetic_atom": 40}, {"order": "spins opposed in all of the Mn–Mn pairs at 2.48 Å and none at 6.09 Å", "energy_meV_per_magnetic_atom": 43}]}, "structure": {"cell": {"a": 6.076, "c": 5.124}, "sites": [["Rb", "2c", "1/3", "2/3", 0.25], ["Mn", "2a", 0, 0, 0], ["H", "6h", 0.8648, 0.7296, 0.25]], "relaxed_in": "r²SCAN", "starting_structure": "a calculated one, made by putting other elements into a structure from the Materials Project or the Crystallography Open Database and relaxing it with the learned potential PET-OMat"}, "ground_state": {"method": "r²SCAN", "program": "dft", "energy_above_hull_meV_per_atom": 21}, "notes_on_the_results": {"notes": ["By their coarse meshes of k-points, the list's energies can be several meV off.", "Spins are opposed in all of the Mn–Mn pairs at 2.56 Å. The spins form alternating (102) layers, 2.3 Å apart.", "This is the lowest state found from 12 collinear starts. The list's distances and energies, per Mn, are from rougher runs with fewer k-points, on the structure relaxed from parallel spins. With the two compared states relaxed and with the full k-points, this state lies 34 meV per Mn below parallel spins. The list leaves out further states, from +143 up. In the list, the states at 0 and +9.9 are metals.", "This order ends lower than in the list, after a relaxation that strains the crystal by up to 3.1% and shifts atoms by up to 0.07 Å.", "Without a U, the gap in r²SCAN of a compound with moments on an open d shell can be several times too narrow."]}}